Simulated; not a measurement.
{"material": "amorphous Si₆₂Al₃₈ oxynitride with 15% N", "nominal_atomic_percent": {"Al": 14.16, "N": 9.41, "O": 53.33, "Si": 23.1}, "how_its_cells_were_made": "The learned potential PET-MAD-S 1.6 cooled 6 melts of about 102 atoms (starting temperature 3800 to 4400 K) at 85 to 98 K/ps, with its pressure corrected to DFT's, to 45% of their starting temperature, and then to 300 K in a few ps. VASP, in r²SCAN+rVV10 without spin, then relaxed each glass's atoms and volume at 0 K. Springs kept the hot anions from pairing. So fast a quench leaves more disorder than a real glass has, and the composition may really crystallise or unmix.", "cells": 6, "density": {"method": "The volume that VASP's r²SCAN+rVV10 gave after the learned potential's quench.", "known_error": "It was 4% from the measured density (root mean square) in 45 oxide glasses and dense films.", "caution": "Some of these results are doubtful; see the notes after them.", "g_per_cm3": 2.67, "notes_on_the_results": {"caution": ["In cell 3, 7.3% of the volume lies over 2.2 Å from any atom, where another cell of this glass has 1%. Such holes can put the density, the conductivity and the dielectric constants far under a dense film's."]}}, "thermal_conductivity": {"method": "Calculated by the harmonic theory of Allen and Feldman, in r²SCAN+rVV10 without spin, by our plane-wave PAW DFT code. That relaxed each cell's atoms again at its volume, to 0.003 eV/Å, and found its force constants by perturbation theory, at 500 eV and Γ. They were interpolated to 4×4×4 wavevectors, with the long-ranged forces of the Born charges. A mode's diffusivity sums its couplings to the others by the heat flux, and we gave that sum's delta function a Gaussian's standard deviation of 1.5 meV, which is four spacings of the lower half of the modes. The modes have Bose–Einstein statistics, and the structure is frozen at every temperature. Anharmonicity, the long free paths of sound waves, any electrons' heat and a film's interfaces are left out.", "known_error": "It usually reads low, and it failed its check on films. For about 55 bulk oxide glasses at room temperature, it gave a median 0.8 of the measured value, and 0.65 to 1.1 for eight in ten. About a quarter of those were measured as diffusivities, which we multiplied by our own heat capacities. For 19 oxide and nitride films the median was 0.8 too, but that range was 0.5 to 1.6, and it predicted the changes between one laboratory's films no better than assuming none. In–Zn and In–Ga–Zn oxides read 0.45 to 0.75, and no oxide of Hf or Zr could be checked. Other temperatures are nearly unchecked, and the cold values can be much lower still, as Si₃N₄'s was at 100 K.", "numerical_tests": "In tests on three to fourteen oxide cells each, other k-points, a higher cutoff or HSE06 moved the value at 300 K by under 2%. Twice the atoms moved Al₂O₃'s by 2%, and SiO₂'s by −1 ± 8%. VASP's force constants, with our own sum, agreed within 3% in two cells.", "cautions": ["Some of these results are doubtful; see the notes after them."], "at_300_k_w_per_m_k": 1.08, "its_standard_error_over_the_cells": 0.05, "by_cell_at_300_k_w_per_m_k": {"1": 1.18, "2": 1.1, "3": 0.871, "4": 1.05, "5": 1.09, "6": 1.18}, "thermal_diffusivity_at_300_k_mm2_per_s": 0.54, "by_temperature_w_per_m_k": {"100 K": 0.473, "150 K": 0.702, "200 K": 0.867, "250 K": 0.988, "300 K": 1.08, "400 K": 1.2, "500 K": 1.27, "600 K": 1.32}, "notes_on_the_results": {"cautions": ["In cell 6, some interpolated modes away from Γ are imaginary, and are left out.", "In cell 6, halving or doubling the Gaussian changes the value at 100 K by 11%."]}}, "minimum_thermal_conductivity": {"method": "Cahill and Pohl's formula, for comparison, with the speeds of sound from Voigt's averages of VASP's r²SCAN+rVV10 elastic constants. For those a learned potential proposed how the ions follow a strain.", "known_error": "For about 75 oxides and nitrides, the value at 300 K was a median 1.0 times the measured one, and 0.7 to 1.6 for eight in ten. Such cells' Young's moduli average about a fifth under the measured ones, so the speeds are probably a tenth low.", "longitudinal_and_transverse_speeds_km_per_s": [7.14, 4.11], "at_300_k_w_per_m_k": 1.3, "at_high_temperature_w_per_m_k": 1.6}, "thermodynamics": {"method": "Our harmonic sums over the same r²SCAN+rVV10 modes of our DFT code, at constant volume.", "known_error": "They weren't checked against measurements. They leave out anharmonicity, expansion, the glass transition and the configurational entropy.", "heat_capacity_j_per_g_k": {"100 K": 0.236, "150 K": 0.396, "200 K": 0.534, "250 K": 0.65, "300 K": 0.747, "400 K": 0.89, "500 K": 0.984, "600 K": 1.05}, "vibrational_entropy_at_300_k_j_per_k_and_mole_of_atoms": 13.2, "zero_point_energy_mev_per_atom": 101.0}, "vibrations": {"method": "Our sums over the same harmonic r²SCAN+rVV10 modes and Allen–Feldman diffusivities of our DFT code, with the cells pooled. A participation ratio is 1 where all atoms share a mode's energy equally.", "known_error": "They weren't checked against measurements. In four cells of various glasses, VASP's wavenumbers agreed within about 5 cm⁻¹ (root mean square). So small a cell describes the lowest band poorly, and overstates a localised mode's participation ratio.", "columns": ["per cent of the modes", "their mean diffusivity in mm²/s", "per cent of the conductivity at 300 K", "their mean participation ratio at Γ", "per cent of the infrared intensity at Γ, by the Born charges of every cell"], "by_wavenumber_per_cm": {"0 to 100": [3.5, 1.132, 11.8, 0.4, 0.2], "100 to 200": [11.0, 0.782, 25.2, 0.49, 0.9], "200 to 300": [13.4, 0.632, 23.0, 0.47, 2.6], "300 to 400": [13.6, 0.512, 17.1, 0.48, 5.6], "400 to 500": [11.2, 0.406, 9.6, 0.47, 8.9], "500 to 600": [8.3, 0.336, 5.0, 0.37, 6.1], "600 to 700": [7.5, 0.307, 3.3, 0.33, 8.6], "700 to 800": [8.0, 0.242, 2.2, 0.28, 11.5], "800 to 900": [5.9, 0.187, 1.0, 0.18, 12.1], "900 to 1000": [4.7, 0.138, 0.4, 0.12, 12.8], "1000 to 1100": [6.9, 0.179, 0.6, 0.14, 17.4], "1100 to 1200": [4.9, 0.264, 0.5, 0.13, 11.4], "1200 to 1300": [1.1, 0.179, 0.1, 0.05, 1.8], "1300 to 1400": [0.1, 0.015, 0.0, 0.02, 0.1]}}, "dielectric_response": {"method": "Perturbation theory in r²SCAN+rVV10 by our DFT code, on a shifted 2×2×2 mesh, with the ions' part from the harmonic modes at Γ. One soft mode can dominate that part in a cell, so these are medians over every cell.", "known_error": "These weren't themselves checked against measurements. In 356 oxide cells both constants were a median 2% above those of a method in VASP, whose static constant erred by about 25% against measured oxides. That one was 1.6 to 1.8 times too high for five of nine films with much La or Zr, and only 0.4 to 0.6 of the four highest measured constants, those of Nb₂O₅, SrTa₂O₆, LaLuO₃ and a bismuth borate.", "electronic_dielectric_constant": 2.68, "static_dielectric_constant": 6.17, "mean_born_charges_e": {"Al": 2.76, "N": -2.06, "O": -1.75, "Si": 3.21}}, "run_times": ["r²SCAN+rVV10 relaxation, perturbation theory with a field and Allen–Feldman sums in our DFT code, 6 runs (102 atoms): 342 to 397 s each on 16 vCPUs (AMD EPYC)."]}